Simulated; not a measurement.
{"formula": "NaCuTiS3", "space_group": "Pnma", "property": "point defect", "of": {"defect": "Nb on Ti's site"}, "method": {"name": "r²SCAN supercell at one k-point, searched from several starting structures in PBEsol, corrected for its size, and set against HSE06's band edges", "program": "VASP 6.6.1, with our DFT code for the band edges and the permittivity, our DFT code for the search for higher spins, and pydefect 0.10.1 for the correction"}, "notes": ["Only the nearest neighbours are listed, so longer bonds may be left out.", "The remaining notes are on the crystal's structure and ground state.", "r²SCAN puts Cu's and Ag's filled d levels too high, so such a compound's gap is typically 0.6 to 1.1 eV too narrow, and can close."], "caution": "Some of these results are doubtful; see the notes after them.", "structure": {"cell": {"a": 12.886, "b": 3.572, "c": 9.587}, "sites": [["Na", "4c", 0.234, 0.25, 0.0421], ["Cu", "4c", 0.4885, 0.25, 0.5947], ["Ti", "4c", 0.0116, 0.25, 0.3258], ["S", "4c", 0.0948, 0.25, 0.5653], ["S", "4c", 0.3665, 0.25, 0.761], ["S", "4c", 0.401, 0.25, 0.3728]], "relaxed_in": "r²SCAN", "starting_structure": "a calculated one from the Materials Project"}, "values": {"host_band_gap_eV": 0.96, "stable_charges": null, "transition_levels": [{"charges": "+1/0", "above_valence_band_eV": 0.54, "below_conduction_band_eV": 0.42}], "formation_energy_with_fermi_level_at_valence_band_top_eV": {"+1": -0.17, "0": 0.36}, "formation_energy_with_fermi_level_in_mid_gap_eV": 0.3, "growth_for_these_energies": {"favours_the_defect": "most", "chemical_potentials_from_elements_at_0_K_eV": {"Nb": -3.06, "Ti": -3.92}, "in_equilibrium_with": ["solid Cu₃NbS₄ from the Materials Project", "solid NaNb₂S₄ (structure by analogy)", "solid Na₃NbS₄ from the Materials Project", "solid Na₂Cu₂TiS₄ from our own calculations"]}, "unpaired_electrons": {"+1": 0, "0": 1}, "capture_of_a_carrier": {"charge_before": 0, "captures": "hole", "zero_phonon_line_eV": 0.54, "relaxation_energy_eV": 0.21, "mean_phonon_energy_meV": null, "huang_rhys_factor": null, "classical_barrier_to_nonradiative_capture_eV": null, "emission_peak_if_radiative_eV": 0.33, "emission_width_at_300_K_eV": 0.24}}, "ground_state": {"method": "r²SCAN", "program": "our DFT code", "energy_above_hull_meV_per_atom": 0, "magnetic_order": "none"}, "notes_on_the_results": {"notes": ["Charges from +1 to −1 were calculated, in a supercell of 72 atoms whose images lie 9.6 Å apart. There, at one mean-value k-point, away from Γ, VASP relaxed ten defect structures with PBEsol, and then, with r²SCAN, the best at each charge that the defect held. A relaxation stops, often at its first step in the second functional, once it is predicted to gain under 4 meV more in the first or 8 meV in the second, and that gain is counted. One that runs out of steps may have up to 50 meV left. The size correction (after Kumagai and Oba) uses a static permittivity of 10 to 74 by axis, from our DFT code's perturbation theory with r²SCAN. That functional gives this crystal a direct gap of only 0.29 eV, so the permittivity is a rough one, from a coarse k-mesh that avoids the points of high symmetry.", "Aligned by the mean electrostatic potential, HSE06's valence-band top lies 0.42 eV below r²SCAN's, and its conduction-band bottom 0.24 eV above r²SCAN's, whose gap is 0.29 eV with the supercell's settings. Unless it is said below, a deep level stays put while those edges move, so its depth changes by that edge's shift.", "It isn't known whether the defect can turn negative.", "At a charge of +1, it has 6 S at 2.42 to 2.56 Å and 2 Cu at 2.82 Å, where Ti had 6 S at 2.38 to 2.53 Å and 2 Cu at 2.85 Å. At a charge of 0, with one unpaired electron and 71% of the atoms' spin on one Nb and two Ti, it has 6 S at 2.43 to 2.55 Å and 2 Cu at 2.83 Å, where Ti had 6 S at 2.38 to 2.53 Å and 2 Cu at 2.85 Å.", "Where a closed shell's last filled and first empty orbitals lay close in energy and were at least partly localised, our DFT code relaxed it in r²SCAN both without spin and as a triplet. For the charge of +1, where they lay 0.28 eV apart, the triplet lies 0.71 eV higher than the closed shell once the spread carriers have moved with the band edges (0.28 eV higher before). For the charge of −1, where they lay 0.07 eV apart, the triplet puts an electron into the conduction band, and so isn't counted as a state of the defect; its total energy is 0.12 eV lower than the closed shell's. With the true, wider gap the defect might hold such a triplet, so the spin at −1 is unsure in r²SCAN. No state with opposed spins and no net moment was sought.", "For the charge of −1 the higher spin is passed over only for how its spread carriers are counted. With the true, wider gap the defect might hold them otherwise than in r²SCAN, and that spin might then be the lower. So the energy at a charge of −1 turns on that, and isn't settled. That leaves the list of stable charges unsettled.", "At a charge of 0 the defect can capture a hole from the valence-band top, which frees 0.54 eV. The atoms then move, by 0.9 amu^½ Å in mass-weighted distance, and give 0.21 eV to phonons, so the emission peaks at 0.33 eV. Of that relaxation, 0.14 eV is the correction for the cell's size, mostly for the ions' polarisation beyond it. The motion and its forces are only those within the cell. They relax too little within the cell for the phonons' energy to be told from noise, but by a classical estimate the band is 0.24 eV wide at half its height at 300 K. As it came, that energy is 29 meV, for a Huang–Rhys factor of 7.1, which is only for information. The two states' parabolas cross 0.13 eV up, which is the classical barrier to capture without light. Any error in HSE06's gap passes into these energies. This isn't the light of a transition within Nb's own d or f shells, which wasn't calculated. With so little relaxation the barrier can't be told from noise either. In our tests in GaN, this method's emission peaks were 0.15 to 0.9 eV too low.", "Where Nb has a partly filled d or f shell, its levels are less sure, since r²SCAN misplaces such a shell. Not every starting structure settled in the search for a distortion that traps an electron at a charge of +1, so a lower state at a charge of 0 may have been missed. At a charge of −1 the extra electrons spread widely from each of the search's usual starting structures that settled in PBEsol, whose conduction band lies too low. So four distorted starting structures were relaxed again at a k-point where that band lies 0.28 eV higher. None gave a settled structure with those electrons localised in the gap. A DX centre isn't ruled out.", "This method gives each carrier all of its band edge's move from r²SCAN to HSE06, or none of it, though a carrier may really take a part. Carriers in a wide orbital are given all of it, which raises the calculated state by 0.5 eV at a charge of −1, and may be too much. So the energy at a charge of −1 turns on that, and isn't settled.", "These numbers aren't settled, and are only for information. The charges that came out stable are +1 and 0. With the Fermi level at the valence-band top, the formation energy came out at 1.74 eV at a charge of −1.", "With the Fermi level less than 0.17 eV above the valence-band top its energy is below zero, so it would form until it had pushed the Fermi level back."], "on_the_method": {"known_error": "Twenty donors' levels were 0.15 eV from measured ones on average, but the seven deeper than 0.1 eV were 0.4 off and the worst 1.4; formation energies were 0.5 eV off for Schottky and Frenkel pairs, nearly all in halides, and a like calculation of neutral oxygen vacancies was 0.8 eV off."}}, "run_times": {"this_property": ["Our DFT code, r²SCAN single point (24 atoms, 20 k-points): 12 s on 4 vCPUs (AMD EPYC).", "Our DFT code, HSE06 single point with band energies, 2 runs (24 atoms, 48 k-points): 2.6 min (bands at 1 k-point) and 3.3 min (bands at 5 k-points) on 32 vCPUs (AMD EPYC).", "Our DFT code, HSE06 single point (24 atoms, 48 k-points): 2.5 min on 32 vCPUs (AMD EPYC).", "Our DFT code, r²SCAN single point with band energies (24 atoms, 48 k-points, bands at 4 k-points): 13 s on 4 vCPUs (AMD EPYC).", "Our DFT code, r²SCAN DFPT permittivity and Born charges with their ground state (24 atoms, 24 k-points): 6.5 min on 16 vCPUs (AMD EPYC).", "Our DFT code, r²SCAN DFPT Γ-point phonons with their ground state (24 atoms, 24 k-points): 51 min on 16 vCPUs (AMD EPYC).", "pydefect, finite-size charge corrections, 14 runs: 2 to 5 s each on 4 vCPUs, summing to 42 s.", "Our DFT code, r²SCAN relaxation of a supercell's atoms, to compare its spins, 4 runs (72 atoms, 1 k-point): from 1.9 min (2 steps) to 8.8 min (spin-polarised, 4 steps) on 4 vCPUs (Intel Xeon), summing to 18 min.", "Its runs, timed or not, include those on the perfect crystal, and any on an element, but not those behind its hull of competing phases."]}}